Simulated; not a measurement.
{"material": "rutile TiO₂ with 1 Pb for Ti and 2 Ta for Ti in 8 formula units, in the lowest arrangement found, stress-free", "wanted": "its permittivity, soft modes and gap, as a capacitor's dielectric", "series": ["rutile TiO₂ with 1 M for Ti and 2 Ta for Ti in 8 formula units, in the lowest arrangement found, stress-free: M changes", "rutile TiO₂ with 1 Pb for Ti in 8 formula units, made neutral, in the lowest arrangement found, stress-free: what makes it neutral changes", "rutile TiO₂ with 1 Pb for Ti and 2 M for Ti in 8 formula units, in the lowest arrangement found, stress-free: M changes", "rutile TiO₂ with n times 1 Pb for Ti and 2 Ta for Ti, in the lowest arrangement found, stress-free: the share changes"], "method": "Plane-wave PAW DFT in VASP 6.6.1 (a patched build, r10 and r13), at 0 K and without spin, in a neutral periodic cell, Ti₅PbTa₂O₁₆. It has a cutoff of 600 eV, mostly the GW potentials, a correction for Pulay stress, and 16 k-points, moved a quarter of a step off Γ. The learned potential PET-MAD relaxed all 12 distinct arrangements of the added and missing atoms. It then searched for distortions from 202 shaken starts, and PBEsol relaxed its lowest 6 minima and went on from the lowest. The arrangements had two searches, of which the second and longer favoured symmetric ones, and replaced the first only if PBEsol put it 3 meV per formula unit lower. As the cell repeats, its added Pb and Ta atoms form an endless network of sites under 4.7 Å apart. Each functional relaxed the atoms and the lattice itself, and went on downhill wherever a vibration at Γ was unstable, alone or with a strain, whose stiffness was taken from the learned potential. So only distortions with this cell's period were tried. PBEsol had put 2 other forms of the rutile cell, with up to 5.7% less volume, within 19 meV per formula unit of its own, so r²SCAN+rVV10 and the LDA then relaxed them too. Since the functionals then had different forms of the rutile cell, PBEsol relaxed another functional's form too. That gave no minimum of this phase over 0.5 meV per formula unit below the one that each functional already had, which may be such a form itself. Each functional's values are for the lowest minimum of this phase that it reached, to within 0.5 meV per formula unit, and any force constants that it takes from PBEsol are for PBEsol's own relaxation of that form or of its start. Force constants are by central differences: along all 69 directions in PBEsol, and along the soft and polar ones (13 in r²SCAN+rVV10 and 18 in the LDA) in the others, with PBEsol's between the rest. Optical permittivities and Born charges are by perturbation theory, which VASP doesn't have for meta-GGAs. So each permittivity that is labelled r²SCAN+rVV10 has that functional's structure and forces, but PBEsol's optical part and Born charges on that structure. For fields of 1 MV/cm, the atoms are relaxed at fixed strain under the field's forces on their zero-field Born charges, with the symmetry that the field leaves. Gaps are on a finer mesh through Γ. A hybrid's is for the r²SCAN+rVV10 structure, as PBEsol's gap there plus the hybrid's change from it on a coarse mesh. The dielectric-dependent hybrid is PBE0 with its share of exact exchange set to 1 over PBEsol's mean optical permittivity there.", "definitions": "Permittivities are relative and at fixed strain, for one domain with classical ions at 0 K, and have no part from moving walls, hopping defects or carriers. a, b and c are the conventional axes of the ideal rutile structure, as this cell deforms them. Where it shears them, values along a, b and c are along the three perpendicular directions that lie nearest to them. A mean is a third of the trace. A numerical range is for every force constant being 0.1 eV/Å² stiffer or softer, and a permittivity is given as over a value where a direction that carries a dipole is too flat to resolve. The permittivity between two fields is the change in electric displacement over the change in field, each applied to the relaxed cell. An axis's soft mode is the lowest transverse vibration that gives at least a tenth of the ions' permittivity along it, or else the one that gives most. Where several give about a tenth, a slight change in the forces can change which that is. A negative frequency is an imaginary one. A polar distortion is one that allows a polarisation which the ions on their ideal sites wouldn't, and may be only a dopant's off-centring. Shifts are from the nearest ideal sites, less the anions' mean shift. Their polarisation has no part from the electrons, and includes that of the atoms that move around a dopant or vacancy, which isn't ferroelectricity. Space groups hold within 0.012 Å, and coordinations are Hoppe's effective ones. A cell's framework is the bonds of the cations on Ti's sites, up to 1.3 times each one's mean length. The cell counts as its phase while it keeps most of the ideal framework's bonds, gains few others, and keeps roughly its shape, so it may be tilted, distorted, or rebuilt around a dopant.", "known_errors": ["Against measurements, where the first method is judged by marks that were set beforehand. In these checks alone, a cell with any polar distortion counts as having a 1/ε of 0, since none of the measured crystals is ferroelectric.", "1/ε of rutile, anatase, SnO₂ and GeO₂ at room temperature, in r²SCAN+rVV10, PBEsol and the LDA: 7 values are off by a mean 27%, 31% and 21%, or with signs −23%, −31% and −19% (mark 20%). That misses.", "1/ε of rutile, titanates and BaZrO₃ under 50 K, in r²SCAN+rVV10, PBEsol and the LDA: 6 values are off by a mean 32%, 49% and 31%, or with signs −27%, −49% and −2.7% (mark 20%). That misses.", "1/ε between undoped oxides or their axes, in r²SCAN+rVV10, PBEsol and the LDA: 20 changes are off by 23%, 24% and 26% of their mean size (mark 50%); the sign is right in 20, 20 and 20 of 20 (mark 80%). That passes. Scored again afterwards, with each polar cell's own permittivity: 20 changes are off by 24%, 26% and 26% of their mean size; the sign is right in 20, 19 and 20 of 20.", "1/ε with doping or alloying, in rutile, perovskites and MgO, where Al in rutile has only a sign, in r²SCAN+rVV10, PBEsol and the LDA: 7 changes are off by 132%, 122% and 136% of their mean size (mark 50%); the sign is right in 8, 5 and 7 of 10 (mark 80%). That misses. Scored again afterwards, with each polar cell's own permittivity: 7 changes are off by 62%, 72% and 63% of their mean size; the sign is right in 8, 6 and 7 of 10.", "SrTiO₃'s permittivity between ±1 MV/cm at room temperature, from a fit that is probably extrapolated, and which of two directions in rutile a field lowers more, in r²SCAN+rVV10, PBEsol and the LDA: 1 value is off by 39%, 54% and 17%, or with signs 39%, 54% and 17% (mark 30%); the sign is right in 1, 1 and 1 of 1 (mark 100%). That misses.", "Undoped oxides' soft modes at room temperature, in r²SCAN+rVV10, PBEsol and the LDA: 11 values are off by a mean 17%, 27% and 15%, or with signs −14%, −27% and −9% (mark 15%). That misses.", "Undoped oxides' lattice constants at room temperature, in r²SCAN+rVV10, PBEsol and the LDA: 12 values are off by a mean 0.2%, 0.3% and 1.2%, or with signs −0.2%, −0.3% and −1.2% (mark 0.5%). That passes.", "Undoped oxides' optical permittivity, which for the first method is PBEsol's on its structure, in r²SCAN+rVV10, PBEsol and the LDA: 7 values are off by a mean 15%, 16% and 15%, or with signs 15%, 16% and 15% (mark 10%). That misses.", "Undoped oxides' gaps, mostly optical ones, in HSE06, the dielectric-dependent hybrid, r²SCAN+rVV10, PBEsol and the LDA: 18 values are off by a mean 8%, 6%, 29%, 42% and 40%, or with signs −2.6%, 3.0%, −29%, −42% and −40% (mark 10%); 11 changes are off by 38%, 20%, 38%, 48% and 43% of their mean size (mark 50%); the sign is right in 10, 11, 10, 9 and 10 of 11 (mark 80%). That passes.", "Undoped rutile TiO₂ is much too soft here. Its permittivity in r²SCAN+rVV10 is about 270 along a and 440 along c, against a measured 90 and 167 at room temperature, and 115 and 251 at 4 K (Samara and Peercy). So it probably turns polar too readily with strain or dopants. In PBEsol even the stress-free crystal distorts, by its vibration at (½, ½, ¼), which the real one doesn't.", "A ferroelectric cell's permittivity is that of one frozen domain. So a dopant or strain that makes it more polar can lower it here, and yet raise it at room temperature, by bringing the Curie point nearer. No such permittivity has a check against measurements.", "A finer k-mesh moved a soft mode's force constant by up to 0.1 eV/Å² in rutile, anatase and SrTiO₃, which is about 3% of a permittivity of 100, and 30% of one of 1,000. Equivalent axes can differ by as much. Four cases were repeated whole on finer meshes, which moved their gaps by under 1%.", "In the first 63 repeats in Quantum ESPRESSO, with other potentials, PBEsol's 1/ε differed by a median 3%. Soft crystals differed more: KTaO₃'s permittivity was about 330 here and 2,500 there, and BaO's 109 and 75.", "A doped cell is one arrangement, and not an average over them. So the arrangement, and the cell's shape, can decide the sign of a change, and of a trend with the share.", "The learned potential slightly favours polar forms. Of the first 135 cells that were searched again from another seed, two ended lower, by 1 and 4 meV per formula unit. "], "doubts": ["Some of these results are doubtful; see the notes after them."], "static_permittivity_along_a_b_c": {"r²SCAN+rVV10": [64.3, 64.3, 91.2], "PBEsol": [29.6, 29.6, 39.7], "LDA": [68.5, 68.5, 79.9]}, "mean_static_permittivity": {"r²SCAN+rVV10": 73.3, "PBEsol": 33.0, "LDA": 72.3}, "principal_static_permittivities": {"r²SCAN+rVV10": [43.1, 65.9, 111], "PBEsol": [16.5, 39.7, 42.6], "LDA": [51.9, 65.8, 99.2]}, "optical_permittivity_along_a_b_c": {"PBEsol on the r²SCAN+rVV10 structure": [6.45, 6.45, 7.52], "PBEsol": [5.45, 5.45, 6.71], "LDA": [6.85, 6.85, 7.94]}, "along each form's most polarisable axis (c in r²SCAN+rVV10 and the LDA, by r²SCAN+rVV10's values; c in PBEsol)": {"static_permittivity's_numerical_range": {"r²SCAN+rVV10": [81.7, 107], "PBEsol": [39.1, 40.4], "LDA": [74.1, 88.4]}, "permittivity_between_fields_of_±1_MV_per_cm": {"r²SCAN+rVV10": 98.4, "PBEsol": 39.7, "LDA": 83.9}, "polarisation_gained_in_each_field_uC_per_cm2": {"r²SCAN+rVV10": [6.94, 10.31], "PBEsol": [3.36, 3.5], "LDA": [6.29, 8.4]}, "energy_stored_in_each_field_J_per_cm3": {"r²SCAN+rVV10": [3.33, 5.48], "PBEsol": [1.67, 1.76], "LDA": [3.04, 4.45]}}, "soft_mode_along_a_b_c_per_cm": {"r²SCAN+rVV10": [40, 40, 40], "PBEsol": [191, 191, 169], "LDA": [49, 49, 49]}, "its_share_of_the_ions'_permittivity": {"r²SCAN+rVV10": [0.18, 0.18, 0.34], "PBEsol": [0.18, 0.18, 0.23], "LDA": [0.17, 0.17, 0.17]}, "the_cell's_lowest_and_highest_optical_vibration_per_cm": {"PBEsol": [46, 875]}, "gap_eV": {"r²SCAN+rVV10": 1.31, "PBEsol": 2.06, "LDA": 0.82, "HSE06": 2.11, "dielectric-dependent hybrid": 2.13}, "dielectric-dependent_hybrid's_share_of_exact_exchange": 0.147, "space_group": {"r²SCAN+rVV10": "Cm, with a polar distortion", "PBEsol": "Cm, with a polar distortion", "LDA": "Cm, with a polar distortion"}, "a_b_c_A": {"r²SCAN+rVV10": [4.776, 4.776, 3.098], "PBEsol": [4.988, 4.988, 3.078], "LDA": [4.726, 4.726, 3.065]}, "angles_deg": {"r²SCAN+rVV10": [89.2, 90.8, 93.0], "PBEsol": [91.3, 91.3, 81.0], "LDA": [89.4, 90.6, 92.4]}, "volume_per_formula_unit_A3": {"r²SCAN+rVV10": 35.27, "PBEsol": 37.79, "LDA": 34.19}, "mean_polar_shift_of_Ti_along_a_b_c_A": {"r²SCAN+rVV10": [-0.104, 0.104, 0.044], "PBEsol": [0.124, 0.124, 0.06], "LDA": [-0.097, 0.097, 0.056]}, "polarisation_of_the_ions'_shifts_by_formal_charges_uC_per_cm2": {"r²SCAN+rVV10": 16.0, "PBEsol": 18.8, "LDA": 15.7}, "what_explains_them_in_r²SCAN+rVV10": {"by_element": {"Pb": {"mean_bond_A": 2.345, "shortest_bond_A": 2.266, "coordination": 5.9, "largest_shift_A": 0.1, "mean_PBEsol_born_charge_along_a_b_c_e": [3.54, 3.54, 4.62]}, "Ta": {"mean_bond_A": 1.981, "shortest_bond_A": 1.912, "coordination": 5.7, "largest_shift_A": 0.12, "mean_PBEsol_born_charge_along_a_b_c_e": [7.38, 7.38, 7.55]}, "Ti": {"mean_bond_A": 1.922, "shortest_bond_A": 1.776, "coordination": 4.9, "largest_shift_A": 0.38, "mean_PBEsol_born_charge_along_a_b_c_e": [5.32, 5.32, 6.6]}, "O": {"largest_shift_A": 0.43, "mean_PBEsol_born_charge_along_a_b_c_e": [-2.81, -2.81, -3.3]}}, "framework's_bonds": {"ideal": 48, "lost": 3, "new": 0}, "valence_edge": {"over_the_mean_potential_at_the_oxygen_cores_eV": 123.94, "elements'_shares": {"O": 0.48, "Pb": 0.35, "Ti": 0.14}}, "conduction_edge": {"over_the_mean_potential_at_the_oxygen_cores_eV": 125.25, "elements'_shares": {"Ti": 0.88, "Ta": 0.07, "O": 0.05}}}, "changes": {"from": "rutile TiO₂, stress-free", "1000 over the mean static permittivity": {"r²SCAN+rVV10": 10.5, "PBEsol": 28.2, "LDA": 9.7, "methods_agree_on_the_sign": "yes"}, "the permittivity between fields of ±1 MV/cm along the most polarisable axis": {"r²SCAN+rVV10": -205.6, "PBEsol": -375.3, "LDA": -188.1, "methods_agree_on_the_sign": "yes"}, "the gap, in eV": {"r²SCAN+rVV10": -0.9, "PBEsol": 0.19, "LDA": -1.02, "HSE06": -1.29, "dielectric-dependent hybrid": -0.87, "methods_agree_on_the_sign": "no"}}, "a_further_search": "A search three times as long as the first, from another seed, ended no more than 0.5 meV per formula unit lower in PBEsol.", "r²SCAN+rVV10_structure": {"cell_A": [[4.65, 4.65, 0.0], [4.898, -4.898, -0.069], [-4.73, 0.08, -6.16]], "fractional_positions": {"Pb": "0.3793 0.8962 0.7587", "Ta": "0.1182 0.6327 0.2363; 0.0025 0.0011 0.0049", "Ti": "0.8718 0.3431 0.7436; 0.2571 0.2893 0.5143; 0.6352 0.0874 0.2705; 0.7315 0.6929 0.4630; 0.4913 0.4863 0.9827", "O": "0.3755 0.2196 0.7511; 0.3707 0.5552 0.7415; 0.0102 0.7190 0.4460; 0.4358 0.7190 0.4460; 0.1266 0.3263 0.2532; 0.1243 0.9195 0.2485; 0.1866 0.4997 0.9836; 0.8880 0.0924 0.7761; 0.8747 0.7074 0.7494; 0.5638 0.2560 0.5145; 0.9507 0.2560 0.5145; 0.6147 0.4270 0.2295; 0.3233 0.0289 0.0685; 0.7452 0.0289 0.0685; 0.6258 0.8163 0.2516; 0.7971 0.4997 0.9836"}}, "notes_on_the_results": {"doubts": ["The rutile cell ends in another form in PBEsol than in r²SCAN+rVV10 and the LDA, so their values are for different structures, in which some distances differ by about 1.8 Å or more, even at one volume.", "The functionals end in different forms of the rutile cell, whose framework's bonds number 45 in r²SCAN+rVV10, 44 in PBEsol and 47 in the LDA.", "The functionals differ more than twofold on the static permittivity along each form's most polarisable axis (c in r²SCAN+rVV10 and the LDA, by r²SCAN+rVV10's values; c in PBEsol).", "In r²SCAN+rVV10, PBEsol and the LDA the cell is polar, so its permittivity may be a frozen ferroelectric's, and far from that at room temperature.", "In the LDA the gap is under 1 eV, where a functional's error in it weighs heavily on the permittivity."]}, "run_times": ["a search with the learned potential PET-MAD, 4 runs (24 atoms): 96 to 207 s each on 16 vCPUs (AMD EPYC).", "a search with the learned potential PET-MAD, 3 runs (24 atoms): 109 to 263 s each on 32 vCPUs (AMD EPYC, Intel Xeon).", "PBEsol relaxation in VASP, 32 runs (24 atoms): 82 to 947 s each on 16 vCPUs (AMD EPYC, Intel Xeon).", "PBEsol forces on displaced atoms in VASP, 25 runs (24 atoms): 700 to 2,151 s each on 16 vCPUs (AMD EPYC, Intel Xeon).", "r²SCAN+rVV10 relaxation in VASP, 15 runs (24 atoms): 473 to 1,907 s each on 16 vCPUs (AMD EPYC, Intel Xeon).", "PBEsol permittivity and Born charges by perturbation theory in VASP, 5 runs (24 atoms): 592 to 2,810 s each on 16 vCPUs (AMD EPYC, Intel Xeon).", "r²SCAN+rVV10 forces on displaced atoms in VASP, 16 runs (24 atoms): 598 to 1,607 s each on 16 vCPUs (AMD EPYC, Intel Xeon).", "LDA relaxation in VASP, 12 runs (24 atoms): 139 to 1,299 s each on 16 vCPUs (AMD EPYC, Intel Xeon).", "LDA forces on displaced atoms in VASP, 17 runs (24 atoms): 102 to 1,225 s each on 16 vCPUs (AMD EPYC, Intel Xeon).", "r²SCAN+rVV10 relaxation under constant forces in VASP, 4 runs (24 atoms): 828 to 1,960 s each on 16 vCPUs (AMD EPYC, Intel Xeon).", "r²SCAN+rVV10 levels on a fine mesh in VASP (24 atoms): 508 s on 16 vCPUs (AMD EPYC).", "PBEsol relaxation under constant forces in VASP, 2 runs (24 atoms): 386 to 675 s each on 16 vCPUs (AMD EPYC).", "PBEsol levels on a fine mesh in VASP, 5 runs (24 atoms): 288 to 582 s each on 16 vCPUs (AMD EPYC).", "LDA permittivity and Born charges by perturbation theory in VASP (24 atoms): 1,294 s on 16 vCPUs (Intel Xeon).", "LDA relaxation under constant forces in VASP, 2 runs (24 atoms): 443 to 553 s each on 16 vCPUs (AMD EPYC).", "LDA levels on a fine mesh in VASP (24 atoms): 360 s on 16 vCPUs (Intel Xeon).", "HSE06 single point in VASP, 4 runs (24 atoms): 1,504 to 3,410 s each on 32 vCPUs (AMD EPYC).", "dielectric-dependent hybrid single point in VASP (24 atoms): 733 s on 32 vCPUs (Intel Xeon)."]}